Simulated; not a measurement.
{"formula": "NaScSi2O6", "space_group": "C2/c", "property": "Seebeck coefficient against doping and temperature", "of": {"carriers": "holes"}, "method": {"name": "Boltzmann equation at a constant relaxation time, on r²SCAN's bands with spin–orbit coupling", "program": "The DFT code and BoltzTraP2 26.3.1", "known_error": "In our only tests with gaps over 1 eV in r²SCAN, on three oxides and TiCoSb, whose gaps reach 2.2 eV, it fell short of all 14 measured coefficients, typically by a third."}, "notes": ["BoltzTraP2 interpolated the bands from 107 k-points that symmetry leaves distinct, and misses further points near the edges by about 2 meV.", "Each mass is that of one parabolic band with as many holes and the same conductivity or Seebeck coefficient.", "The values without an axis are for grains of all orientations side by side. In so low a symmetry the axes are the conductivity's principal ones, which are found anew at each doping and temperature.", "While one sign of carrier conducts, the coefficient depends on how the relaxation time changes with energy, and not on its length. The second set of values has scattering in proportion to the density of states, which in doped crystals missed measurements by more, nearly always falling short, and sometimes had the wrong sign.", "Doping only moves the Fermi level in the static crystal's bands, which is crude at 10²¹ per cm³. Phonon drag and polarons are left out, and whether the crystal can be so doped or so heated isn't calculated.", "The remaining notes are on the crystal's structure and ground state.", "The gap in r²SCAN is typically 20 to 30% too narrow, by our tests."], "caution": "Some of these results are doubtful; see the notes after them.", "structure": {"cell": {"a": 9.862, "b": 9.043, "c": 5.357, "beta": 107.41}, "sites": [["Na", "4e", 0, 0.1985, 0.25], ["Sc", "4e", 0, 0.6041, 0.25], ["Si", "8f", 0.2088, 0.0872, 0.7541], ["O", "8f", 0.1186, 0.4206, 0.1467], ["O", "8f", 0.1403, 0.2482, 0.6918], ["O", "8f", 0.1496, 0.0068, 0.9777]], "relaxed_in": "r²SCAN", "starting_structure": "a measured one from the Crystallography Open Database"}, "values": {"net_doping_per_cm3": [1e+18, 1e+19, 1e+20, 1e+21], "seebeck_coefficient_microvolt_per_K": {"300 K": [601, 404, 216, 87], "600 K": [729, 531, 337, 167], "900 K": [804, 606, 409, 222]}, "seebeck_coefficient_with_scattering_by_density_of_states_microvolt_per_K": {"300 K": [526, 329, 143, -2], "600 K": [635, 437, 241, 64], "900 K": [708, 510, 313, 125]}, "seebeck_coefficient_by_axis_microvolt_per_K": {"best conducting": {"300 K": [603, 406, 217, 73], "600 K": [717, 519, 324, 150], "900 K": [808, 609, 412, 226]}, "second": {"300 K": [596, 399, 212, 92], "600 K": [731, 533, 339, 170], "900 K": [788, 590, 393, 206]}, "third": {"300 K": [608, 411, 226, 116], "600 K": [757, 560, 366, 197], "900 K": [829, 631, 434, 245]}}, "conductivity_over_relaxation_time_1e18_per_ohm_m_s": {"300 K": [0.012, 0.12, 1.1, 7.5], "600 K": [0.0069, 0.069, 0.67, 5.3], "900 K": [0.0044, 0.044, 0.43, 3.8]}, "conductivity_over_relaxation_time_by_axis_1e18_per_ohm_m_s": {"best conducting": {"300 K": [0.016, 0.16, 1.5, 9.9], "600 K": [0.009, 0.089, 0.86, 6.5], "900 K": [0.0054, 0.054, 0.53, 4.7]}, "second": {"300 K": [0.015, 0.15, 1.4, 9.0], "600 K": [0.0085, 0.084, 0.82, 6.4], "900 K": [0.0053, 0.053, 0.52, 4.4]}, "third": {"300 K": [0.005, 0.05, 0.47, 3.5], "600 K": [0.0034, 0.034, 0.33, 2.9], "900 K": [0.0024, 0.024, 0.24, 2.2]}}, "fermi_level_below_the_valence_band_top_eV": {"300 K": [-0.12, -0.06, 0.01, 0.11], "600 K": [-0.31, -0.19, -0.07, 0.06], "900 K": [-0.55, -0.37, -0.19, 0.0]}, "conductivity_mass_in_electron_masses": {"300 K": [2.4, 2.4, 2.5, 3.8], "600 K": [4.1, 4.1, 4.2, 5.4], "900 K": [6.4, 6.5, 6.6, 7.5]}, "seebeck_mass_in_electron_masses": {"300 K": [2.3, 2.3, 2.4, 3.1], "600 K": [3.1, 3.1, 3.2, 3.6], "900 K": [3.7, 3.7, 3.7, 3.9]}, "highest_power_factor_over_relaxation_time_1e10_W_per_m_K2_s": {"300 K": 6.2, "600 K": 15, "900 K": 19}, "doping_at_that_power_factor_per_cm3": {"300 K": 3e+20, "600 K": 1e+21, "900 K": 1e+21}, "seebeck_coefficient_at_that_power_factor_microvolt_per_K": {"300 K": 136, "600 K": 167, "900 K": 222}, "gap_of_these_bands_eV": 5.64}, "ground_state": {"method": "r²SCAN", "program": "dft", "energy_above_hull_meV_per_atom": 0, "magnetic_order": "none"}, "notes_on_the_results": {"notes": ["The bands have a gap of 5.64 eV, against a gap of 5.64 eV without spin–orbit coupling.", "Within 0.3 eV of their top, the valence bands have maxima at Γ (one valley), at a point near k = (0.27, 0.3, 0.03) (2 valleys, 0.21 eV lower) and at a point near k = (0.08, 0.45, 0.03) (2 valleys, 0.29 eV lower). Here k is in the reciprocal axes of the conventional cell. Valleys with a barrier of under 15 meV between them count as one.", "The highest power factor is sought among the dopings of 10¹⁷ to 10²¹ per cm³ that give the coefficient the carriers' own sign, and leave the Fermi level within 0.5 eV of the gap. At 600 and 900 K it is still rising at one of those limits."]}, "run_times": {"this_property": ["r²SCAN+SOC single point with band energies, 2 runs (20 atoms, 45 k-points): 24 s (bands at 51 k-points) and 34 s (bands at 96 k-points) on 16 vCPUs (AMD EPYC).", "BoltzTraP2, band interpolation and Boltzmann transport (20 atoms, 17 bands, 107 irreducible k-points): 5 s on 4 vCPUs (AMD EPYC).", "BoltzTraP2, band interpolation and search for valleys (20 atoms, 17 bands, 107 irreducible k-points): 2 s on 4 vCPUs (AMD EPYC).", "Together these used 16 vCPU-minutes."]}}